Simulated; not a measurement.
{"material": "amorphous Ge₃₆Sb₁₈Si₁₅Se₃₁", "family": "infrared chalcogenide glasses", "design": {"base": "Ge", "second": "Se", "second_percent": 31, "third": "Si", "third_percent": 15, "fourth": "Sb", "fourth_percent": 18}, "nominal_atomic_percent": {"Ge": 36.0, "Sb": 18.0, "Se": 31.0, "Si": 15.0}, "method": "One cell of this glass, which learned potentials quenched from the melt and DFT then relaxed. One cell's values scatter about the glass's. The melts were cooled under a load, which was chosen to bring six trial glasses near their measured densities. So fast a quench leaves more disorder than a real glass has, and the composition may really crystallise or unmix. VASP then calculated the cells in r²SCAN+rVV10 at one k-point, without spin. A cell counts as relaxed if no force is over 0.15 eV/Å. A learned potential proposes how the ions follow a strain or a field, and directions in which it slides are pinned. That can leave one cell's modulus a fifth too high. The moduli are Voigt's averages, an upper bound. Neighbours are counted within 0.4 Å of the sum of their covalent radii but not across four-membered rings, and their means are over the atoms. The mean bond length averages each kind of bond's median. The formation energy is from the elements' crystals and molecules, whose runs had their own cutoff and k-meshes, with no correction. The electrons' responses are plain r²SCAN's. The spectrum is of independent electrons on a finer mesh, with the empty bands raised by HSE06's shift. Tauc's line is fitted where α is 100,000 to 400,000 per cm. The index is at 1550 nm, from that spectrum alone. The index leaves out the defects' absorption, below the Tauc gap or under 0.25 eV in r²SCAN. A nearly gapless cell's index can be a fifth from the others'.", "check_against_measurements": {"summary": "Against measurements on chalcogenide films and glasses, this method's mean error, and its root-mean-square error in a change, were: density 3% low and 4% (32 cases, and 1 with no value); Young's modulus 14% low and 20% (32 cases); index 7% high and 11% (18 cases); dielectric constant κ 4% high and 24% (8 cases, and 2 with no value); Tauc gap 22% low and 29% (27 cases). Over amorphous materials of all sorts, they were 1% high and 2% for 50 bond lengths, and 1% high and 13% for 53 coordination numbers. Between like materials the Tauc gap did no better than predicting no change. There were too few cases to judge dielectric constant κ. No formation energy or thermal conductivity was compared.", "properties": {"density": {"bar": "met", "least_change_taken_as_resolved": "10%"}, "Young's modulus": {"bar": "missed, with an error in a change of 20%, against a bar of 13% and 44% for predicting no change", "least_change_taken_as_resolved": "22%"}, "refractive index": {"bar": "missed, with an error in a change of 11%, against a bar of 3.5% and 22% for predicting no change", "least_change_taken_as_resolved": "13%"}, "mean bond length": {"bar": "missed, with an error in a change of 2.7% among films, against a bar of 2% and 22% for predicting no change", "least_change_taken_as_resolved": "4%"}, "mean coordination number": {"bar": "missed, with an error in a change of 13% (15% among films), against a bar of 10% and 69% for predicting no change", "least_change_taken_as_resolved": "17%"}}, "failed": {"Tauc gap, between like materials": "an error in a change of 29%, against a bar of 9% and 24% for predicting no change"}}, "atoms_in_the_cell": {"Ge": 36, "Sb": 18, "Se": 31, "Si": 15}, "density_g_per_cm3": 4.694, "youngs_modulus_gpa": 37.05, "mean_coordination": 3.2, "mean_bond_length_angstrom": 2.505, "formation_energy_ev_per_atom": -0.031, "refractive_index": 3.952, "tauc_gap_ev": 0.866, "bulk_modulus_gpa": 26.655, "shear_modulus_gpa": 14.606, "hse06_gap_between_levels_at_gamma_ev": 0.668, "failures": ["It gave no response to a field. Its ε∞ was very uneven or far too large, as a level in the gap can make it, and is left out."], "structure_from_the_learned_potential": {"cubic_cell_side_angstrom": 13.958, "positions_angstrom": {"Ge": [[2.808, 2.334, 9.417], [1.93, 0.816, 2.001], [7.069, 7.493, 10.689], [8.389, 2.693, 13.435], [11.83, 4.423, 12.749], [5.205, 7.378, 9.007], [2.69, 10.718, 11.336], [8.412, 1.902, 11.059], [8.947, 8.307, 9.235], [13.938, 4.524, 0.146], [12.404, 8.152, 0.78], [2.727, 7.951, 8.759], [1.42, 9.98, 5.511], [1.858, 10.221, 9.117], [3.696, 1.616, 7.196], [5.002, 7.065, 1.591], [2.7, 13.046, 12.066], [5.221, 5.031, 4.867], [2.757, 10.213, 3.467], [6.236, 8.292, 6.946], [4.616, 7.466, 5.29], [4.076, 7.916, 13.412], [6.053, 8.951, 12.4], [13.216, 6.13, 1.858], [2.457, 4.78, 0.03], [6.496, 5.074, 2.691], [5.51, 2.881, 1.809], [7.279, 9.244, 0.562], [10.436, 6.311, 12.02], [13.938, 2.185, 0.94], [5.765, 10.949, 3.058], [3.737, 2.983, 5.076], [7.522, 11.311, 4.709], [3.404, 10.329, 7.105], [12.407, 2.543, 11.235], [10.029, 9.089, 6.036]], "Sb": [[12.881, 6.955, 8.339], [13.766, 13.387, 9.043], [2.069, 7.411, 6.179], [6.135, 0.983, 10.108], [13.266, 9.82, 8.488], [5.266, 10.827, 10.719], [12.208, 9.894, 11.185], [13.874, 7.91, 12.505], [5.418, 13.135, 12.435], [4.813, 4.814, 8.486], [8.565, 6.963, 6.916], [1.902, 4.384, 7.976], [9.256, 10.843, 8.295], [6.305, 1.044, 7.105], [1.343, 10.651, 1.23], [2.977, 5.551, 2.493], [4.728, 3.318, 10.946], [6.89, 4.006, 6.725]], "Se": [[12.017, 8.018, 5.162], [1.212, 13.058, 0.061], [11.936, 11.713, 5.415], [9.387, 9.696, 13.331], [9.104, 6.758, 1.765], [10.139, 0.517, 7.931], [9.168, 9.747, 3.765], [1.468, 2.912, 4.196], [0.31, 13.46, 3.427], [8.662, 12.258, 10.612], [11.905, 0.072, 11.193], [0.68, 2.18, 12.088], [12.466, 1.645, 5.712], [8.748, 3.908, 9.791], [8.846, 13.291, 4.216], [5.068, 1.494, 3.741], [1.063, 6.165, 9.788], [11.431, 11.828, 1.68], [3.906, 12.3, 3.594], [6.618, 11.593, 0.932], [3.401, 5.994, 12.162], [8.538, 3.836, 3.668], [3.658, 2.668, 0.119], [7.084, 4.672, 13.165], [12.015, 4.9, 3.538], [5.234, 12.127, 7.345], [1.903, 13.892, 6.729], [11.659, 1.448, 1.139], [12.595, 3.311, 8.981], [7.095, 1.309, 0.89], [1.128, 7.357, 2.729]], "Si": [[10.43, 11.755, 3.722], [2.055, 9.241, 13.12], [6.939, 10.656, 6.986], [1.558, 0.652, 10.557], [12.893, 10.088, 2.138], [4.691, 8.763, 3.229], [12.312, 1.298, 7.938], [0.624, 0.96, 5.091], [13.126, 9.93, 4.553], [9.819, 0.166, 10.175], [11.112, 7.734, 10.215], [10.519, 3.326, 0.46], [8.26, 5.502, 11.404], [10.243, 7.711, 0.003], [10.097, 4.733, 2.306]]}}, "structure_relaxed_by_dft": {"cubic_cell_side_angstrom": 13.951, "positions_angstrom": {"Ge": [[2.925, 2.332, 9.119], [2.451, 13.335, 1.699], [7.079, 7.657, 10.749], [8.369, 2.742, 13.339], [11.881, 4.482, 12.709], [5.266, 7.434, 9.048], [2.552, 10.944, 11.429], [8.423, 2.056, 10.949], [9.003, 8.438, 9.319], [13.935, 4.251, 0.22], [12.496, 8.149, 0.915], [2.767, 7.961, 8.919], [1.394, 9.888, 5.629], [1.88, 10.246, 9.185], [3.825, 1.51, 6.991], [5.085, 7.077, 1.511], [2.33, 13.318, 12.037], [5.329, 4.832, 4.744], [2.683, 9.905, 3.56], [6.304, 8.226, 6.926], [4.696, 7.243, 5.318], [3.93, 7.966, 13.449], [5.909, 9.014, 12.443], [13.302, 6.021, 1.834], [2.439, 4.694, 0.024], [6.637, 4.895, 2.562], [5.45, 2.761, 1.645], [7.16, 9.217, 0.605], [10.45, 6.405, 12.157], [13.855, 1.862, 1.279], [5.693, 10.808, 3.189], [3.796, 2.867, 4.914], [7.509, 11.296, 4.722], [3.419, 10.291, 7.117], [12.485, 2.858, 10.905], [9.974, 8.994, 6.138]], "Sb": [[12.864, 7.092, 8.483], [13.677, 13.574, 8.897], [2.184, 7.372, 6.325], [6.16, 0.972, 10.071], [13.231, 9.985, 8.661], [5.181, 11.092, 10.994], [12.186, 10.082, 11.373], [13.863, 8.041, 12.563], [4.995, 13.393, 12.702], [4.841, 4.87, 8.464], [8.636, 6.872, 7.126], [1.911, 4.465, 7.828], [9.333, 10.904, 8.195], [6.455, 1.031, 7.108], [1.481, 10.772, 1.395], [3.14, 5.464, 2.444], [4.698, 3.279, 10.842], [6.897, 3.883, 6.766]], "Se": [[11.975, 7.955, 5.229], [0.582, 13.623, 13.677], [11.944, 11.68, 5.46], [9.331, 9.688, 13.452], [9.086, 6.724, 1.87], [10.092, 0.645, 7.769], [9.141, 9.687, 3.831], [1.44, 3.044, 4.415], [0.523, 13.363, 3.359], [8.753, 12.424, 10.601], [11.944, 0.413, 11.032], [0.808, 2.671, 11.539], [12.444, 1.4, 5.41], [8.782, 4.158, 9.797], [8.85, 13.229, 4.098], [4.881, 1.282, 3.471], [1.161, 6.152, 9.814], [11.514, 11.768, 1.736], [3.812, 12.047, 3.958], [6.217, 11.483, 0.974], [3.422, 5.986, 12.2], [8.611, 3.612, 3.592], [3.453, 2.483, 0.155], [6.996, 4.706, 13.124], [12.023, 4.789, 3.472], [5.3, 12.031, 7.588], [1.883, 13.844, 6.694], [11.428, 1.369, 1.049], [12.522, 3.532, 8.56], [7.166, 1.254, 0.783], [1.151, 7.061, 3.002]], "Si": [[10.451, 11.669, 3.741], [1.997, 9.411, 13.217], [6.98, 10.618, 6.999], [1.525, 0.867, 10.31], [13.042, 10.098, 2.243], [4.662, 8.586, 3.303], [12.26, 1.428, 7.669], [0.731, 0.963, 4.991], [13.11, 9.868, 4.649], [9.836, 0.342, 10.042], [11.131, 7.889, 10.386], [10.505, 3.318, 0.349], [8.253, 5.659, 11.482], [10.285, 7.756, 0.183], [10.103, 4.66, 2.262]]}}, "run_times": ["melt and quench on a learned NEP in LAMMPS, and an anneal on PET-MAD-S 1.6, 6 runs (100 atoms): 1,288 to 1,555 s each on 4 vCPUs (AMD EPYC).", "r²SCAN+rVV10 relaxation in VASP, 6 runs (100 atoms): 268 to 971 s each on 16 vCPUs (AMD EPYC, Intel Xeon).", "r²SCAN response to a field in VASP, 4 runs (100 atoms): 1,477 to 7,176 s each on 16 vCPUs (AMD EPYC, Intel Xeon).", "r²SCAN+rVV10 force constants in VASP, 4 runs (100 atoms): 368 to 958 s each on 16 vCPUs (AMD EPYC, Intel Xeon).", "r²SCAN+rVV10 elastic constants in VASP, 6 runs (100 atoms): 667 to 1,630 s each on 16 vCPUs (AMD EPYC, Intel Xeon).", "HSE06 levels in VASP, 4 runs (100 atoms): 123 to 240 s each on 16 vCPUs (AMD EPYC, Intel Xeon).", "r²SCAN optical spectrum in VASP, 4 runs (100 atoms): 398 to 527 s each on 16 vCPUs (AMD EPYC, Intel Xeon)."]}